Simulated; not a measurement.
{"formula": "Fr2U3S8", "space_group": "C2/m", "property": "band gap", "method": {"name": "HSE06, without phonons or spin–orbit coupling", "program": "dft", "known_error": "We have no test on such magnets, and in our tests on four magnetic dioxides of actinides HSE06 missed the measured gap by 0.3 eV on average."}, "notes": ["Whether the gap is direct is judged in the zone of the magnetic cell, which is twice as large as the crystal's primitive cell and folds its bands.", "HSE06 with spin–orbit coupling isn't set up here for magnets.", "Spin–orbit coupling, which is left out, splits a partly filled f shell, and may change this gap markedly.", "The remaining notes are on the crystal's structure and ground state.", "Nearly all the compounds of Fr from which the hull is built are copies of like elements' compounds, so a missing competing phase is likelier than usual.", "A partly filled 5f shell has several states in r²SCAN, and a calculation can end in one that is up to 0.1 eV per atom above the lowest, with another gap and another ranking of the magnetic orders.", "The ground state's moments on uranium are the spins alone, without the orbital moments that spin–orbit coupling brings. The real moments on uranium, and their order, may be quite different, or they may vanish.", "r²SCAN puts the filled 5f levels of uranium too high and the empty ones too low, so the real gap may be much wider than r²SCAN's.", "The ground state's two gaps alone don't show whether spin–orbit coupling has inverted the bands.", "r²SCAN+rVV10 can choose the wrong magnetic order, or give one to a crystal that really has none."], "values": {"band_gap_eV": 0.65, "gap_type": "direct", "least_direct_gap_eV": 0.65, "band_gap_with_spin_orbit_eV": null}, "structure": {"cell": {"a": 16.786, "b": 8.115, "c": 6.949, "beta": 107.43}, "sites": [["Fr", "4i", 0.2678, 0, 0.8325], ["U", "2a", 0, 0, 0], ["U", "4h", 0, 0.2587, 0.5], ["S", "4i", 0.0869, 0, 0.3932], ["S", "4i", 0.4031, 0, 0.5329], ["S", "8j", 0.0854, 0.2237, 0.883]], "relaxed_in": "r²SCAN+rVV10", "starting_structure": "a guess, made by putting other elements into another crystal's structure, with its cell estimated from like compounds, by learned potentials and a fit to DFT's volumes"}, "ground_state": {"method": "r²SCAN+rVV10", "program": "dft", "energy_above_hull_meV_per_atom": 31, "band_gap_eV": 0.25, "band_gap_with_spin_orbit_eV": 0.18, "magnetic_order": "antiferromagnetic"}, "run_times": {"this_property": ["HSE06 single point with band energies, 3 runs (26 atoms, 4 k-points, spin-polarised): from 16 min (bands at 1 k-point) to 37 min (bands at 7 k-points) on 32 vCPUs (Intel Xeon), summing to 82 min.", "PBEsol+U single point (26 atoms, 4 k-points, spin-polarised): 9.8 min on 4 vCPUs (Intel Xeon).", "PBEsol+U single point (26 atoms, 4 k-points, spin-polarised): 4.4 min on 16 vCPUs (Intel Xeon).", "PBEsol+U search for the lowest filling of the orbitals (26 atoms, 4 k-points, spin-polarised, light settings): 11 min on 16 vCPUs (Intel Xeon).", "Together these used 48 vCPU-hours."]}}